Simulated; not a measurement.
{"title": "On α-AlF₃(11-20), one Al atom takes 3 I in exchange for the surface's halide", "sort": "ligand exchange", "process": "A model of a step in thermal atomic layer etching. Materials and reagents are varied systematically, so this pair needn't be a known or workable etch.", "surface": "α-AlF₃(11-20). The reacting atom is one of the top Al atoms, chosen for its low coordination. It starts with 5 F as neighbours, of which 1 F is terminal.", "notation": "Each energy is that of its equation's right side less the left, so it's negative where energy is released. What isn't in square brackets is a gas.", "series": [{"series": "On fluorides and fluorinated surfaces, a metal atom takes 3 I in exchange for the surface's halide", "what_changes": "the surface", "here": "α-AlF₃(11-20)"}, {"series": "On surfaces of AlF₃, a metal atom takes 3 I in exchange for the surface's halide", "what_changes": "the face or the site", "here": "α-AlF₃(11-20)"}, {"series": "On α-AlF₃(11-20), one Al atom takes 3 of an anionic ligand in exchange for the surface's halide", "what_changes": "the ligand", "here": "I"}, {"series": "On α-AlF₃(11-20), one Al atom takes one I after another", "what_changes": "their number", "here": 3}, {"series": "On fluorides and fluorinated surfaces, a metal atom takes as many I as its valence", "what_changes": "the surface", "here": "α-AlF₃(11-20)"}], "method": {"slab": "The slab was cut from the crystal, at r²SCAN+rVV10's lattice, as a stoichiometric and nonpolar one whose ending the learned potential PET-MAD chose. Both its sides were relaxed in r²SCAN+rVV10 before its lowest atoms were held. For this record DFT relaxed all but the 20 held atoms of the slab's 128 (Al₃₂F₉₆), in a periodic cell of 11.85 by 12.49 Å at 69° (1.39 nm²) that is 30 Å high.", "dft": "Plane-wave PAW DFT in our DFT code, with a cutoff of 570 eV (around which the plane waves fade out), the Γ point alone, Gaussian smearing of 0.02 eV and a dipole correction. Each gas is one molecule in a box, at the same cutoff. Structures were converged on r²SCAN+rVV10's own forces, to 0.03 eV/Å unless a doubt says otherwise, by our optimiser, in which a learned potential only chooses the next point. Each energy is then a single point with a search for lower electronic states, magnetic ones included. The values in HSE06-D3(BJ), rev-vdW-DF2, RPBE and ωB97M-V are such single points on r²SCAN+rVV10's structures, and not those methods' own minima or saddles. RPBE has no dispersion term, so can put a state that dispersion binds, as it does a large adsorbed molecule, far too high.", "search": "Each changed surface was searched with the potential PET-MAD-S 1.6, learned from r²SCAN without spin, with D3(BJ) added, in 432 to 480 relaxations from random starts, short hot dynamics, ligands placed anew and hops of anions. Only forms in which every ligand is whole and bonded to the reacting atom, and no other metal atom has moved by over 1.6 Å, were counted. Those counts include a deeper search, from new starts and with more moves of anions, for the surface with 2 I on its Al atom and 2 F fewer, the surface with 3 I on its Al atom and 3 F fewer and the surface without its Al atom and 3 F. For the surface with 3 I on its Al atom and 3 F fewer, DFT also relaxed a form that was found from another start. The vacancy was also searched without the limit on moves. Molecules' shapes and spins were searched with the learned potential OrbMol-v2. DFT relaxed the lowest one or few of each, and its own lowest is given. A lower form may exist.", "crystal": "The bulk crystal is AlF₃ in the space group R-3c, relaxed in r²SCAN+rVV10, with a 5×5×5 mesh of k-points."}, "known_errors": ["This sort missed our check against the temperatures at which chlorosilanes and TiCl₄ begin to etch fluoride powders, which tests only an order. Over 17 cases, the energy of an atom's whole removal from one flat face in r²SCAN+rVV10 put 28 of 38 like pairs (74%) in the measured order, where the mark was 75% and chance gives 50%. Those cases rest on seven slabs, and no other ligand or sort of surface was tested.", "A search with twice the effort and another seed led DFT to a form of one of the changed surfaces over 0.1 eV lower in 11 of 46 repeated cases (by up to 1.33 eV). Those repeats were made without any deeper search. On halides, slabs with 1.5 to 2.1 times the atoms changed 12 cases' energies by 0.076 eV on average (2.1% of their mean size), and by at most 0.22. VASP, on the same structures and where it found the same total moments, changed 26 cases' energies by 0.035 eV on average (1.3% of their mean size), and by at most 0.18. A finer k-mesh changed 24 cases' energies by 0.007 eV on average (0.2% of their mean size), and by at most 0.08.", "With two or more ligands on the atom, one search alone can miss a far lower form. ", "Molecules and crystals passed our check of the changes between like cases, against measured or tabulated enthalpies, which include the vibrations that these energies lack. r²SCAN+rVV10's mean errors, with their shares of the enthalpies' mean size, were 0.17 eV (5%) for 19 sublimations of halides, 0.10 eV (9%) for 13 gaseous dimers and adducts, 0.31 eV (33%) for 9 gas reactions that each exchange two to four F for Cl (half of it from InF₃ alone) and 0.33 eV (35%) for 4 reactions that form gaseous acetylacetonates. In the first two groups its values mostly lie above the enthalpies. On r²SCAN+rVV10's structures the four shares were 4, 8, 50 and 52% in HSE06-D3(BJ); 11, 10, 39 and 46% in rev-vdW-DF2; 43, 42, 41 and 53% in RPBE; 4, 5, 35 and 24% in ωB97M-V.", "Energies are electronic ones, extrapolated to no smearing, with no zero-point, thermal or entropy terms and no spin–orbit coupling. They hold for this slab and coverage, and the slab's size wasn't varied for this case.", "These are differences between minima. No barrier was calculated, nor any decomposition of the ligands, and each gas is the one written molecule, though some would condense or form larger ones."], "values": [{"quantity": "energy to take up the last ligand from its acid", "definition": "[the surface with 2 I on its Al atom and 2 F fewer] + HI → [the surface with 3 I on its Al atom and 3 F fewer] + HF", "eV": {"r²SCAN+rVV10": 0.78, "HSE06-D3(BJ)": 0.47, "rev-vdW-DF2": 0.75, "RPBE": 0.95, "ωB97M-V": 0.68}, "agreement": "The 4 methods with dispersion agree on the sign, and span 0.31 eV, or 40% of r²SCAN+rVV10's value. RPBE, without dispersion, has the same sign as r²SCAN+rVV10."}, {"quantity": "energy for the atom to leave with its ligands", "definition": "[the surface with 3 I on its Al atom and 3 F fewer] → [the surface without its Al atom and 3 F] + AlI₃", "eV": {"r²SCAN+rVV10": 3.17, "HSE06-D3(BJ)": 3.08, "rev-vdW-DF2": 2.45, "RPBE": 0.29, "ωB97M-V": 3.13}, "agreement": "The 4 methods with dispersion agree on the sign, and span 0.72 eV, or 23% of r²SCAN+rVV10's value. RPBE, without dispersion, has the same sign as r²SCAN+rVV10."}, {"quantity": "energy for the atom to leave as its plain halide", "definition": "[the starting surface] → [the surface without its Al atom and 3 F] + AlF₃", "eV": {"r²SCAN+rVV10": 4.28, "HSE06-D3(BJ)": 3.91, "rev-vdW-DF2": 3.52, "RPBE": 2.24, "ωB97M-V": 4.06}, "agreement": "The 4 methods with dispersion agree on the sign, and span 0.76 eV, or 18% of r²SCAN+rVV10's value. RPBE, without dispersion, has the same sign as r²SCAN+rVV10."}, {"quantity": "energy of the whole removal from this site", "definition": "[the starting surface] + 3 HI → [the surface without its Al atom and 3 F] + AlI₃ + 3 HF", "eV": {"r²SCAN+rVV10": 5.24, "HSE06-D3(BJ)": 4.47, "rev-vdW-DF2": 4.53, "RPBE": 3.06, "ωB97M-V": 5.02}, "agreement": "The 4 methods with dispersion agree on the sign, and span 0.77 eV, or 15% of r²SCAN+rVV10's value. RPBE, without dispersion, has the same sign as r²SCAN+rVV10."}, {"quantity": "energy of the vacancy's healing", "definition": "[the surface without its Al atom and 3 F] → [the surface without its Al atom and 3 F, with its other metal atoms free to change sites]", "eV": {"HSE06-D3(BJ)": -0.85, "rev-vdW-DF2": -0.84, "RPBE": -0.67, "ωB97M-V": -0.92}}, {"quantity": "energy of the whole removal from the bulk crystal", "definition": "[one Al atom's share of the bulk crystal] + 3 HI → AlI₃ + 3 HF", "eV": {"r²SCAN+rVV10": 4.39, "HSE06-D3(BJ)": 3.7, "rev-vdW-DF2": 3.84, "RPBE": 2.64, "ωB97M-V": 4.22}, "agreement": "The 4 methods with dispersion agree on the sign, and span 0.69 eV, or 16% of r²SCAN+rVV10's value. RPBE, without dispersion, has the same sign as r²SCAN+rVV10."}, {"quantity": "dimerisation energy of the product", "definition": "2 AlI₃ → (AlI₃)₂", "eV": {"r²SCAN+rVV10": -1.13, "HSE06-D3(BJ)": -1.3, "rev-vdW-DF2": -1.01, "RPBE": -0.63, "ωB97M-V": -1.14}, "agreement": "The 4 methods with dispersion agree on the sign, and span 0.29 eV, or 26% of r²SCAN+rVV10's value. RPBE, without dispersion, has the same sign as r²SCAN+rVV10."}, {"quantity": "energy to take up the last ligand from another reagent", "definition": "[the surface with 2 I on its Al atom and 2 F fewer] + SiI₄ → [the surface with 3 I on its Al atom and 3 F fewer] + SiFI₃", "eV": {"r²SCAN+rVV10": 0.21, "HSE06-D3(BJ)": 0.1, "rev-vdW-DF2": 0.25, "RPBE": 0.46, "ωB97M-V": 0.11}, "agreement": "The 4 methods with dispersion agree on the sign, and span 0.15 eV, or 71% of r²SCAN+rVV10's value. RPBE, without dispersion, has the same sign as r²SCAN+rVV10."}, {"quantity": "energy of the whole removal from this site by that reagent", "definition": "[the starting surface] + 3 SiI₄ → [the surface without its Al atom and 3 F] + AlI₃ + 3 SiFI₃", "eV": {"r²SCAN+rVV10": 3.52, "HSE06-D3(BJ)": 3.35, "rev-vdW-DF2": 3.03, "RPBE": 1.61, "ωB97M-V": 3.3}, "agreement": "The 4 methods with dispersion agree on the sign, and span 0.49 eV, or 14% of r²SCAN+rVV10's value. RPBE, without dispersion, has the same sign as r²SCAN+rVV10."}], "notes": ["In the search for the surface with 2 I on its Al atom and 2 F fewer, the learned potential met a form 0.79 eV below its own lowest, in which a ligand was no longer bonded to the reacting atom, and which DFT didn't calculate. That form was passed over, so the state may be metastable.", "With 2 I, a ligand is mainly bonded to a neighbouring Al atom.", "In the search for the surface with 3 I on its Al atom and 3 F fewer, the learned potential met a form 1.32 eV below the given one, in which a ligand was no longer bonded to the reacting atom, and which DFT didn't calculate. That form was passed over, so the state may be metastable.", "With 3 I, a ligand is mainly bonded to a neighbouring Al atom.", "The energies of leaving and removal are to the vacancy at the atom's own site. Adding the energy of healing gives them once its neighbours have moved."], "states": {"about": "All of these are r²SCAN+rVV10's, unless a key names another method. An atom's number is its place in the cell, and a bonded neighbour is any atom within about 1.3 times the sum of the covalent radii. A slab's gap and edges are those of the whole thin slab at its k-points, surface states and underside included, so they aren't the material's own. Where a molecule has no bound empty level, its LUMO is a state of its box. The dipole is the whole cell's, and is positive where its positive end is on top. Numbers differ from state to state. Positions are those of the reacting atom, its ligands and their bonded neighbours, or of the atoms around a vacancy, with the vacuum along +z.", "each": [{"state": "the starting surface", "formula": "Al₃₂F₉₆", "bonded_neighbours_Å": {"Al32": "F117 1.64, F90 1.76, F87 1.79, F86 1.81, F102 1.83"}, "bonds_that_tie_it_to_the_surface_Å": {"Al32": [1.76, 1.79, 1.81, 1.83]}, "bader_charges_e": {"Al32": 2.65}, "gap_eV": {"r²SCAN+rVV10": 7.12, "HSE06-D3(BJ)": 8.54}, "band_edges_from_the_vacuum_eV": {"r²SCAN+rVV10": {"highest_filled": -10.54, "lowest_empty": -3.43}, "HSE06-D3(BJ)": {"highest_filled": -11.74, "lowest_empty": -3.2}}, "dipole_e_Å": 0.0, "positions_Å": "Al32 2.21 5.83 14.37; F86 1.20 7.26 14.83; F87 0.74 5.15 13.60; F90 2.78 6.72 12.96; F102 3.07 4.34 13.75; F117 3.17 5.92 15.69"}, {"state": "the surface with 2 I on its Al atom and 2 F fewer", "formula": "Al₃₂I₂F₉₄", "other_starts_relaxed_by_dft_lie_higher_by_eV": [0.05, 0.05, 0.07], "bonded_neighbours_Å": {"Al32": "F116 1.68, F89 1.79, F101 1.82, F86 1.84, I127 2.67, I128 3.10"}, "bonds_that_tie_it_to_the_surface_Å": {"Al32": [1.79, 1.82, 1.84]}, "ligands'_bonds_to_metal_atoms_Å": ["I: I127–Al30 2.66, I127–Al32 2.67", "I: I128–Al24 2.53, I128–Al32 3.10"], "rise_from_its_starting_place_Å": 0.01, "bader_charges_e": {"Al32": 2.57, "I127": -0.7, "I128": -0.69, "sum over the ligands": -1.39}, "gap_eV": {"r²SCAN+rVV10": 5.22, "HSE06-D3(BJ)": 5.92}, "dipole_e_Å": 0.47}, {"state": "the surface with 3 I on its Al atom and 3 F fewer", "formula": "Al₃₂I₃F₉₃", "other_starts_relaxed_by_dft_lie_higher_by_eV": [0.52, 0.62, 0.65, 0.65, 0.9], "bonded_neighbours_Å": {"Al32": "F89 1.80, F101 1.80, F86 1.81, I126 2.59, I127 2.72"}, "bonds_that_tie_it_to_the_surface_Å": {"Al32": [1.8, 1.8, 1.81]}, "ligands'_bonds_to_metal_atoms_Å": ["I: I126–Al32 2.59", "I: I127–Al30 2.63, I127–Al32 2.72", "I: I128–Al24 2.53, I128–Al32 3.31"], "rise_from_its_starting_place_Å": 0.08, "bader_charges_e": {"Al32": 2.47, "I126": -0.69, "I127": -0.7, "I128": -0.68, "sum over the ligands": -2.08}, "gap_eV": {"r²SCAN+rVV10": 4.49, "HSE06-D3(BJ)": 5.06}, "band_edges_from_the_vacuum_eV": {"r²SCAN+rVV10": {"highest_filled": -7.62, "lowest_empty": -3.13}, "HSE06-D3(BJ)": {"highest_filled": -8.03, "lowest_empty": -2.97}}, "dipole_e_Å": 0.36, "positions_Å": "Al24 3.90 2.85 14.32; Al30 0.31 9.05 14.47; Al32 2.33 5.68 14.45; F86 0.84 5.16 13.56; F89 2.75 6.77 13.08; F101 3.12 4.31 13.58; I126 4.37 6.06 15.99; I127 0.57 6.98 16.07; I128 2.11 2.83 16.12"}, {"state": "HI", "formula": "HI", "bonded_neighbours_Å": {"H1": "I2 1.61"}, "bader_charges_e": {"H1": -0.06, "I2": 0.06}}, {"state": "HF", "formula": "HF", "bonded_neighbours_Å": {"H1": "F2 0.92"}, "bader_charges_e": {"H1": 0.72, "F2": -0.72}}, {"state": "the surface without its Al atom and 3 F", "formula": "Al₃₁F₉₃", "other_starts_relaxed_by_dft_lie_higher_by_eV": [0.06, 0.1, 0.26, 0.53], "bonded_neighbours_Å": {"F113": "Al21 1.68", "F85": "Al16 1.67", "Al21": "F113 1.68, F88 1.82, F90 1.83, F87 1.83, F101 1.85, F89 1.87", "Al30": "F112 1.61, F73 1.71, F83 1.71, F108 1.75", "Al24": "F116 1.61, F106 1.71, F98 1.71, F104 1.71"}, "gap_eV": {"r²SCAN+rVV10": 6.67, "HSE06-D3(BJ)": 8.06}, "dipole_e_Å": 0.44, "positions_Å": "Al21 15.94 7.26 12.10; Al24 15.96 2.72 14.42; Al30 12.26 8.63 14.19; F85 12.39 5.20 13.55; F113 14.55 6.82 12.94"}, {"state": "AlI₃", "formula": "AlI₃", "bonded_neighbours_Å": {"Al1": "I3 2.45, I2 2.45, I4 2.45"}, "bader_charges_e": {"Al1": 2.18, "I2": -0.73, "I3": -0.73, "I4": -0.73}, "homo_lumo_gap_eV": {"r²SCAN+rVV10": 4.54, "HSE06-D3(BJ)": 5.02}, "positions_Å": "Al1 8.17 7.97 7.52; I2 6.05 7.18 6.57; I3 8.52 7.92 9.95; I4 9.94 8.81 6.05"}, {"state": "AlF₃", "formula": "AlF₃", "bonded_neighbours_Å": {"Al1": "F4 1.63, F3 1.63, F2 1.63"}, "bader_charges_e": {"Al1": 2.6, "F4": -0.87}}, {"state": "the surface without its Al atom and 3 F, with its other metal atoms free to change sites", "formula": "Al₃₁F₉₃", "other_starts_relaxed_by_dft_lie_higher_by_eV": [0.0, 0.1], "bonded_neighbours_Å": {"F88": "Al30 1.76, Al21 1.79", "F85": "Al16 1.80, Al30 1.84", "Al30": "F113 1.63, F88 1.76, F73 1.78, F85 1.84, F83 1.87", "F100": "Al24 1.64", "Al27": "F111 1.62, F108 1.68, F109 1.72, F107 1.72"}, "gap_eV": {"r²SCAN+rVV10": 6.77, "HSE06-D3(BJ)": 8.18}, "dipole_e_Å": 0.13}, {"state": "(AlI₃)₂", "formula": "Al₂I₆", "bonded_neighbours_Å": {"Al1": "I3 2.47, I4 2.47, I2 2.67, I6 2.67", "Al5": "I8 2.47, I7 2.47, I6 2.67, I2 2.67"}, "bader_charges_e": {"Al1": 2.21, "Al5": 2.21, "I8": -0.73}}, {"state": "SiI₄", "formula": "SiI₄", "bonded_neighbours_Å": {"Si1": "I5 2.44, I3 2.44, I2 2.44, I4 2.44"}, "bader_charges_e": {"Si1": 2.04, "I5": -0.51}}, {"state": "SiFI₃", "formula": "SiI₃F", "bonded_neighbours_Å": {"Si1": "F2 1.58, I5 2.42, I3 2.42, I4 2.42"}, "bader_charges_e": {"Si1": 2.5, "F2": -0.87, "I5": -0.54}}]}, "run_times": ["r²SCAN+rVV10 relaxation in our DFT code, with the learned potential PET-MAD choosing the steps, 19 runs (124 to 128 atoms): 43 to 184 s each on 16 vCPUs (AMD EPYC, AMD EPYC 9755, Intel Xeon).", "r²SCAN+rVV10 single point in our DFT code, with a search for lower electronic states, 19 runs (124 to 128 atoms): 50 to 202 s each on 16 vCPUs (AMD EPYC, AMD EPYC 9755, Intel Xeon, Intel Xeon 6975P-C).", "search for low forms with the learned potential PET-MAD and D3(BJ), 9 runs (124 to 128 atoms): 1,361 to 3,736 s each on 16 vCPUs (AMD EPYC, Intel Xeon).", "search for low forms with the learned potential PET-MAD and D3(BJ) (128 atoms): 2,065 s on 32 vCPUs (Intel Xeon).", "rev-vdW-DF2 single point in our DFT code, with a search for lower electronic states, 5 runs (124 to 128 atoms): 34 to 88 s each on 16 vCPUs (AMD EPYC, AMD EPYC 9755, Intel Xeon).", "RPBE single point in our DFT code, with a search for lower electronic states, 5 runs (124 to 128 atoms): 24 to 78 s each on 16 vCPUs (AMD EPYC, AMD EPYC 9755, Intel Xeon).", "HSE06-D3(BJ) single point in our DFT code, with a search for lower electronic states, 3 runs (124 to 128 atoms): 11 s each on one H200.", "ωB97M-V single point in our DFT code, with a search for lower electronic states, 3 runs (124 to 128 atoms): 23 to 42 s each on one H200.", "HSE06-D3(BJ) single point in our DFT code, with a search for lower electronic states, 2 runs (128 atoms): 19 to 20 s each on one H100.", "ωB97M-V single point in our DFT code, with a search for lower electronic states, 2 runs (128 atoms): 32 to 37 s each on one H100.", "search for a molecule's low forms with the learned potential OrbMol-v2, 7 runs (2 to 7 atoms): 9 to 21 s each on 8 vCPUs (AMD EPYC).", "r²SCAN+rVV10 relaxation of a molecule in our DFT code, with the learned potential OrbMol-v2 choosing the steps, 7 runs (2 to 8 atoms): 12 to 28 s each on 16 vCPUs (AMD EPYC).", "r²SCAN+rVV10 single point of a molecule in our DFT code, with a search for lower electronic states, 6 runs (2 to 5 atoms): 29 to 56 s each on 8 vCPUs (AMD EPYC).", "rev-vdW-DF2 single point of a molecule in our DFT code, with a search for lower electronic states, 6 runs (2 to 5 atoms): 18 to 25 s each on 8 vCPUs (AMD EPYC).", "RPBE single point of a molecule in our DFT code, with a search for lower electronic states, 6 runs (2 to 5 atoms): 9 to 13 s each on 8 vCPUs (AMD EPYC).", "HSE06-D3(BJ) single point of a molecule in our DFT code, with a search for lower electronic states, 3 runs (2 to 4 atoms): 19 to 23 s each on 8 vCPUs (AMD EPYC).", "ωB97M-V single point of a molecule in our DFT code, with a search for lower electronic states, 3 runs (2 to 4 atoms): 63 to 90 s each on 8 vCPUs (AMD EPYC).", "HSE06-D3(BJ) single point of a molecule in our DFT code, with a search for lower electronic states (4 atoms): 15 s on one H100.", "ωB97M-V single point of a molecule in our DFT code, with a search for lower electronic states, 4 runs (4 to 8 atoms): 18 to 21 s each on one H200.", "r²SCAN+rVV10 single point of a molecule in our DFT code, with a search for lower electronic states (8 atoms): 33 s on 16 vCPUs (AMD EPYC).", "rev-vdW-DF2 single point of a molecule in our DFT code, with a search for lower electronic states (8 atoms): 19 s on 16 vCPUs (AMD EPYC).", "RPBE single point of a molecule in our DFT code, with a search for lower electronic states (8 atoms): 15 s on 16 vCPUs (AMD EPYC).", "HSE06-D3(BJ) single point of a molecule in our DFT code, with a search for lower electronic states, 3 runs (5 to 8 atoms): 11 to 17 s each on one H200.", "r²SCAN+rVV10 single point of the bulk crystal in our DFT code, with a search for lower electronic states (8 atoms): 4 s on 16 vCPUs (AMD EPYC).", "rev-vdW-DF2 single point of the bulk crystal in our DFT code, with a search for lower electronic states (8 atoms): 4 s on 16 vCPUs (AMD EPYC).", "RPBE single point of the bulk crystal in our DFT code, with a search for lower electronic states (8 atoms): 3 s on 16 vCPUs (AMD EPYC).", "HSE06-D3(BJ) single point of the bulk crystal in our DFT code, with a search for lower electronic states (8 atoms): 42 s on 16 vCPUs (AMD EPYC).", "ωB97M-V single point of the bulk crystal in our DFT code, with a search for lower electronic states (8 atoms): 23 s on one H200."]}